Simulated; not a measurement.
{"formula": "TaNiRhZn", "space_group": "F-43m", "property": "orbital make-up of the electronic states", "method": {"name": "r²SCAN, with Löwdin's projections of the states", "program": "our DFT code", "known_error": "In our tests on 61 crystals, our DFT code and VASP agreed within 0.05 eV on a centre and 1 point on a share nine times in ten, but another choice of orbitals often changes a share by 10 to 60% of itself, and typically moves a centre by 0.1 eV, or by 0.3 for an early metal's d and 0.7 for a metal's p."}, "notes": ["Our DFT code projects the states on free atoms' orbitals, made orthogonal by Löwdin's method, and our own script averages over energy, so counts and shares are approximate.", "A shell's centre is the mean energy of the middle 80% of its filled states, over all its element's atoms, and its marks are the means around their 10% and 90% points. Its count includes its share of the bonds, so a formally empty shell has one too.", "In our tests against measurement (in arXiv:1505.05245 and arXiv:2007.11150), r²SCAN put the d states of Zn and Cd 1.6 to 3.2 eV too high.", "Energies are from the Fermi level, and states are counted down to −12 eV, or −17 for Ta 5d and Zn 3d. A shell may have gaps between its marks, so its centre is a mean and needn't be a level. Weight in a distant band can pull a mark far out, and the centre too.", "Densities of states are of both spins, and are converged to about 5%, except beside narrow peaks and in dips. Those at the Fermi level are averaged over about 0.1 eV, so beside a steep edge they take in its tail.", "The rest of the states lies in shells that aren't named, such as most elements' outer s, or in no orbital, as between the atoms. Most metals' empty p shells aren't projected on, so their neighbours' counts and shares take in part of that weight.", "These states are calculated without spin–orbit coupling, which would split Ta 5d.", "The remaining notes are on the crystal's structure and ground state.", "r²SCAN can give a metal moments that are too large, or that the real one lacks, and can choose the wrong order."], "values": {"filled_shells": {"Ta 5d": {"electrons_per_atom": 4.1, "centre_eV": -3.27, "lower_mark_eV": -6.1, "upper_mark_eV": -0.6}, "Ni 3d": {"electrons_per_atom": 8.8, "centre_eV": -2.58, "lower_mark_eV": -4.0, "upper_mark_eV": -1.3}, "Rh 4d": {"electrons_per_atom": 8.4, "centre_eV": -3.48, "lower_mark_eV": -5.5, "upper_mark_eV": -1.7}, "Zn 3d": {"electrons_per_atom": 9.9, "centre_eV": -7.46, "lower_mark_eV": -7.6, "upper_mark_eV": -6.7}}, "states_at_the_fermi_level_per_eV_per_atom": 0.21, "mean_states_per_eV_per_atom_in_ranges_from_the_fermi_level": {"−1.5 to 0 eV": 0.47, "−0.3 to 0 eV": 0.43, "0 to 0.3 eV": 0.63, "0 to 1.5 eV": 0.5}, "shares_at_the_fermi_level_percent": {"Rh 4d": 29, "Ni 3d": 25, "Ta 5d": 25, "the rest": 20}, "states_at_the_fermi_level_per_eV_per_atom_of_its_element": {"Ta 5d": 0.21, "Ni 3d": 0.21, "Rh 4d": 0.25, "Zn 3d": 0.004}}, "structure": {"cell": {"a": 6.053}, "sites": [["Ta", "4a", 0, 0, 0], ["Ni", "4c", 0.25, 0.25, 0.25], ["Rh", "4d", 0.75, 0.75, 0.75], ["Zn", "4b", 0.5, 0.5, 0.5]], "relaxed_in": "r²SCAN", "starting_structure": "a calculated one from the Open Quantum Materials Database"}, "ground_state": {"method": "r²SCAN", "program": "our DFT code", "energy_above_hull_meV_per_atom": 84, "magnetic_order": "antiferromagnetic"}, "notes_on_the_results": {"notes": ["Within 1.5 eV of the Fermi level the density of states, per eV and atom and averaged over about 0.1 eV, is highest (1.01) at +0.40 eV. It stays above half of that from +0.12 to +0.62 eV. Within 1.5 eV of the Fermi level it is lowest (0.12) at −1.00 eV."]}, "run_times": {"this_property": ["Our DFT code, r²SCAN single point with density of states, 2 runs (8 atoms, 10×10×10 k-mesh, 18×18×18 k-mesh for the density of states, spin-polarised): 44 to 69 s each on 16 vCPUs."]}}